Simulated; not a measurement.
{"formula": "Y5Ni2Te2", "space_group": "Cmcm", "property": "electric field gradients and quadrupole couplings", "method": {"name": "r²SCAN+rVV10", "program": "our DFT code", "known_error": "In our tests on 74 crystals, 83 quadrupole couplings of various elements lay typically 10% from the measured ones, and within 25% four times in five, though small ones can be far off."}, "notes": ["The gradients are for atoms at rest. Vzz is the tensor's principal value of largest size. A coupling is the size of eQVzz/h, for the isotope's tabulated quadrupole moment Q (Stone, IAEA, INDC(NDS)-0833, 2021). A site's number counts its element's sites in the structure's order.", "Spin–orbit coupling is left out, which can move the gradients at and beside Te. In our tests it moved some heavy elements' by next to nothing, and Bi's in Bi₂Se₃ by over half."], "caution": "Some of these results are doubtful; see the notes after them.", "values": {"sites": {"Y1": {"Vzz_1e21_V_per_m2": 7.74, "asymmetry": 0.04}, "Y2": {"Vzz_1e21_V_per_m2": -3.67, "asymmetry": 0.69}, "Y3": {"Vzz_1e21_V_per_m2": 5.03, "asymmetry": 0.85}, "Ni1": {"Vzz_1e21_V_per_m2": 1.27, "asymmetry": 0.74, "Vzz_axis": "along c", "isotope": "61Ni", "quadrupole_coupling_size_MHz": 4.98, "highest_NQR_line_MHz": 2.71}, "Ni2": {"Vzz_1e21_V_per_m2": -1.02, "asymmetry": 0.26, "Vzz_axis": "along b", "isotope": "61Ni", "quadrupole_coupling_size_MHz": 4.01, "highest_NQR_line_MHz": 2.03}, "Te": {"Vzz_1e21_V_per_m2": 4.27, "asymmetry": 0.17}}}, "structure": {"cell": {"a": 3.982, "b": 14.984, "c": 14.894}, "sites": [["Y", "4c", 0, 0.1052, 0.25], ["Y", "8f", 0, 0.2412, 0.6279], ["Y", "8f", 0, 0.4602, 0.1234], ["Ni", "4c", 0, 0.3173, 0.25], ["Ni", "4c", 0, 0.9116, 0.25], ["Te", "8f", 0, 0.1157, 0.0402]], "relaxed_in": "r²SCAN+rVV10", "starting_structure": "a calculated one from the Materials Project"}, "ground_state": {"method": "r²SCAN+rVV10", "program": "our DFT code", "energy_above_hull_meV_per_atom": 0, "magnetic_order": "none"}, "notes_on_the_results": {"notes": ["At Ni2, a coarser mesh of k-points changes the gradient by 5%.", "By Löwdin's projections, Ni1's d orbitals hold 8.84 electrons, and dxy + dx²−y² − (dxz + dyz)/2 − dz² is −0.01, with z along the axis of Vzz; Ni2's d orbitals hold 8.85 electrons, and dxy + dx²−y² − (dxz + dyz)/2 − dz² is +0.01, with z along the axis of Vzz. These counts move charge from anions to cations, so they compare only between sites with like neighbours, and to about 0.03 electron. A positive imbalance makes Vzz more positive, but uneven p orbitals, which aren't counted, often outweigh it.", "The gradient at Ni1 and Ni2 is less sure than the known error says. In our repeats of gradients over 0.3 × 10²¹ V/m² that passed our other checks, our DFT code's and VASP's sizes differed by over a quarter at 17 of 48 sites of Ni and 12 of 44 of Ir, against 4% of all others.", "At Y1, Y2, Y3 and Te, a coarser mesh of k-points may change the gradient by up to a quarter, or by 0.04 × 10²¹ V/m² where it is small.", "Where the asymmetry is near 1, Vzz's sign and axis say little."]}, "run_times": {"this_property": ["Our DFT code, r²SCAN+rVV10 single point with electric field gradients, 2 runs (18 atoms): 32 s (240 k-points) and 80 s (576 k-points) on 16 vCPUs (AMD EPYC).", "Our DFT code, r²SCAN+rVV10 single point (18 atoms, 240 k-points): 38 s on 16 vCPUs (AMD EPYC).", "Together these used 40 vCPU-minutes."]}}